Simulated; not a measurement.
{"material": "amorphous Ti₄₃Nb₃₆Ta₂₁ oxide", "nominal_atomic_percent": {"Nb": 10.96, "O": 69.56, "Ta": 6.39, "Ti": 13.09}, "how_its_cells_were_made": "The learned potential PET-MAD-S 1.6 cooled 6 melts of about 101 atoms (starting temperature 3200 to 3800 K) at 69 to 84 K/ps, with its pressure corrected to DFT's, to 45% of their starting temperature, and then to 300 K in a few ps. VASP, in r²SCAN+rVV10 without spin, then relaxed each glass's atoms and volume at 0 K. Springs kept the hot anions from pairing. So fast a quench leaves more disorder than a real glass has, and the composition may really crystallise or unmix.", "cell": "Number 1 of 6. One cell's values scatter about the glass's.", "atoms_in_the_cell": {"Nb": 11, "O": 71, "Ta": 7, "Ti": 13}, "structure": {"method": "A learned potential's quench, last relaxed in r²SCAN+rVV10 by our DFT code.", "cubic_cell_side_angstrom": 10.948, "positions_angstrom": {"Nb": [[1.7, 7.26, 3.63], [4.87, 8.85, 9.29], [3.05, 1.09, 10.04], [1.71, 7.29, 10.84], [6.25, 5.2, 9.55], [6.27, 7.07, 1.1], [10.43, 1.89, 7.54], [0.59, 9.55, 8.75], [9.18, 6.0, 0.0], [8.74, 3.15, 4.65], [8.79, 5.29, 7.28]], "O": [[0.9, 7.62, 8.99], [4.86, 5.42, 5.38], [6.72, 0.53, 7.59], [7.4, 6.69, 10.31], [1.03, 2.44, 6.64], [3.81, 2.41, 4.48], [4.46, 10.6, 10.3], [6.96, 5.72, 7.66], [8.13, 7.24, 1.55], [1.34, 6.36, 5.52], [5.74, 9.4, 3.07], [3.45, 7.12, 7.18], [7.85, 4.25, 10.4], [8.6, 10.46, 3.92], [4.11, 1.33, 8.35], [9.33, 6.72, 6.21], [8.15, 9.35, 6.95], [6.21, 3.23, 8.88], [2.09, 7.45, 1.7], [4.97, 0.83, 2.92], [9.35, 6.02, 8.82], [4.18, 1.51, 0.73], [1.18, 8.93, 7.06], [8.42, 4.84, 4.03], [3.37, 8.14, 4.26], [0.09, 2.42, 9.28], [3.14, 3.86, 6.55], [2.71, 5.73, 3.41], [10.79, 0.19, 2.15], [4.25, 3.85, 2.63], [7.54, 3.78, 6.18], [10.57, 0.09, 7.65], [5.57, 6.7, 2.79], [3.27, 8.12, 10.01], [9.7, 2.17, 0.77], [10.79, 6.74, 3.31], [1.73, 3.74, 4.56], [1.01, 9.31, 10.89], [10.15, 4.18, 6.04], [8.92, 1.73, 6.25], [1.97, 1.58, 3.02], [6.8, 9.55, 9.48], [10.39, 4.45, 10.39], [5.47, 8.66, 0.53], [10.36, 8.87, 5.13], [1.02, 9.23, 3.14], [5.34, 5.6, 0.22], [6.88, 0.1, 1.58], [4.62, 4.98, 8.42], [10.19, 2.63, 3.5], [2.04, 5.49, 10.47], [1.97, 10.84, 9.01], [5.91, 10.87, 5.19], [4.59, 9.73, 7.66], [7.41, 2.03, 3.86], [8.53, 1.31, 9.02], [3.09, 0.54, 5.91], [10.69, 7.02, 0.24], [8.98, 3.44, 8.18], [5.51, 7.19, 8.83], [8.01, 7.61, 4.04], [9.24, 5.08, 1.64], [5.41, 2.37, 6.61], [1.24, 3.37, 1.1], [1.16, 5.3, 7.79], [3.25, 10.04, 1.79], [1.64, 0.88, 0.44], [2.79, 2.96, 9.53], [0.49, 0.59, 4.96], [9.69, 9.48, 9.37], [5.83, 7.8, 5.82]], "Ta": [[6.87, 0.22, 3.52], [8.16, 10.29, 8.55], [4.81, 0.42, 6.65], [7.27, 2.37, 7.53], [5.0, 10.57, 1.27], [3.63, 4.35, 4.39], [10.57, 10.32, 3.95]], "Ti": [[1.03, 4.48, 6.22], [5.15, 6.48, 6.89], [1.46, 10.22, 1.43], [9.23, 2.94, 10.17], [8.71, 8.27, 5.54], [0.15, 2.1, 1.96], [9.05, 6.31, 3.06], [5.16, 8.0, 4.1], [2.02, 1.78, 4.99], [1.67, 7.12, 7.24], [4.15, 3.26, 7.9], [3.73, 2.12, 2.53], [1.23, 3.88, 10.34]]}}, "density": {"method": "The volume that VASP's r²SCAN+rVV10 gave after the learned potential's quench.", "known_error": "It was 4% from the measured density (root mean square) in 45 oxide glasses and dense films.", "g_per_cm3": 5.12}, "thermal_conductivity": {"method": "Calculated by the harmonic theory of Allen and Feldman, in r²SCAN+rVV10 without spin, by our plane-wave PAW DFT code. That relaxed the cell's atoms again at its volume, to 0.003 eV/Å, and found its force constants by perturbation theory, at 500 eV and Γ. They were interpolated to 4×4×4 wavevectors, with the long-ranged forces of the Born charges. A mode's diffusivity sums its couplings to the others by the heat flux, and we gave that sum's delta function a Gaussian's standard deviation of 1.2 meV, which is four spacings of the lower half of the modes. The modes have Bose–Einstein statistics, and the structure is frozen at every temperature. Anharmonicity, the long free paths of sound waves, any electrons' heat and a film's interfaces are left out.", "known_error": "It usually reads low, and it failed its check on films. For about 55 bulk oxide glasses at room temperature, it gave a median 0.8 of the measured value, and 0.65 to 1.1 for eight in ten. About a quarter of those were measured as diffusivities, which we multiplied by our own heat capacities. For 19 oxide and nitride films the median was 0.8 too, but that range was 0.5 to 1.6, and it predicted the changes between one laboratory's films no better than assuming none. In–Zn and In–Ga–Zn oxides read 0.45 to 0.75, and no oxide of Hf or Zr could be checked. Other temperatures are nearly unchecked, and the cold values can be much lower still, as Si₃N₄'s was at 100 K.", "at_300_k_w_per_m_k": 0.86, "along_x_y_and_z_at_300_k_w_per_m_k": [0.875, 0.807, 0.899], "by_temperature_w_per_m_k": {"100 K": 0.414, "150 K": 0.583, "200 K": 0.706, "250 K": 0.795, "300 K": 0.86, "400 K": 0.944, "500 K": 0.992, "600 K": 1.02}}, "dielectric_response": {"method": "Perturbation theory in r²SCAN+rVV10 by our DFT code, on a shifted 2×2×2 mesh, with the ions' part from the harmonic modes at Γ. One soft mode can dominate that part in a cell.", "known_error": "These weren't themselves checked against measurements. In 356 oxide cells both constants were a median 2% above those of a method in VASP, whose static constant erred by about 25% against measured oxides. That one was 1.6 to 1.8 times too high for five of nine films with much La or Zr, and only 0.4 to 0.6 of the four highest measured constants, those of Nb₂O₅, SrTa₂O₆, LaLuO₃ and a bismuth borate.", "electronic_dielectric_constant": 5.0, "static_dielectric_constant": 26.3, "mean_born_charges_e": {"Nb": 6.66, "O": -2.61, "Ta": 6.37, "Ti": 5.16}}, "run_times": ["r²SCAN+rVV10 relaxation, perturbation theory with a field and Allen–Feldman sums in our DFT code (102 atoms): 622 s on 16 vCPUs (AMD EPYC)."]}